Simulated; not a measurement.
{"formula": "RbAg2Br3", "space_group": "Cmcm", "property": "electric field gradients and quadrupole couplings", "method": {"name": "r²SCAN+rVV10", "program": "dft", "known_error": "In our tests on 74 crystals, 83 quadrupole couplings of various elements lay typically 10% from the measured ones, and within 25% four times in five, though small ones can be far off."}, "notes": ["The gradients are for atoms at rest. Vzz is the tensor's principal value of largest size. A coupling is the size of eQVzz/h, for the isotope's tabulated quadrupole moment Q (Stone, IAEA, INDC(NDS)-0833, 2021). A site's number counts its element's sites in the structure's order.", "The remaining notes are on the crystal's structure and ground state.", "r²SCAN+rVV10 puts Cu's and Ag's filled d levels too high, so such a compound's gap is typically 1 to 2 eV too narrow, and can close."], "caution": "Some of these results are doubtful; see the notes after them.", "structure": {"cell": {"a": 10.034, "b": 13.369, "c": 5.64}, "sites": [["Rb", "4c", 0, 0.2175, 0.25], ["Ag", "8e", 0.3094, 0, 0], ["Br", "4c", 0, 0.6139, 0.25], ["Br", "8g", 0.1969, 0.8553, 0.25]], "relaxed_in": "r²SCAN+rVV10", "starting_structure": "a calculated one from the Alexandria database"}, "values": {"sites": {"Rb": {"Vzz_1e21_V_per_m2": 2.79, "asymmetry": 0.32, "isotope": "87Rb", "quadrupole_coupling_size_MHz": 9.01, "highest_NQR_line_MHz": 4.58}, "Ag": {"Vzz_1e21_V_per_m2": -6.17, "asymmetry": 0.63}, "Br1": {"Vzz_1e21_V_per_m2": 8.29, "asymmetry": 0.44, "Vzz_axis": "along a", "isotope": "79Br", "quadrupole_coupling_size_MHz": 61.9, "highest_NQR_line_MHz": 31.9}, "Br2": {"Vzz_1e21_V_per_m2": 20.0, "asymmetry": 0.81, "Vzz_axis": "at 32° to its shortest bond (to Ag)", "isotope": "79Br", "quadrupole_coupling_size_MHz": 149, "highest_NQR_line_MHz": 82.2}}}, "ground_state": {"method": "r²SCAN+rVV10", "program": "dft", "energy_above_hull_meV_per_atom": 40, "magnetic_order": "none"}, "notes_on_the_results": {"notes": ["By Löwdin's projections, Br1's p orbital along the axis of Vzz holds 1.82 electrons, and the two across it 1.88 each on average; Br2's p orbital along the axis of Vzz holds 1.77 electrons, and the two across it 1.92 each on average. These counts move charge from anions to cations, so they compare only between sites with like neighbours, and to about 0.03 electron. In our tests an imbalance of under 0.2 electron followed the gradient poorly.", "Where the asymmetry is near 1, Vzz's sign and axis say little."]}, "run_times": {"this_property": ["r²SCAN+rVV10 single point with electric field gradients (12 atoms, 120 k-points): 31 s on 4 vCPUs (Intel Xeon).", "r²SCAN+rVV10 single point (12 atoms, 120 k-points): 50 s on 4 vCPUs (Intel Xeon).", "Together these used 5.4 vCPU-minutes."]}}